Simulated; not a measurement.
{"formula": "BaOs2O6", "space_group": "P-31m", "property": "magnetic ground state among collinear orders", "method": {"name": "r²SCAN", "program": "dft", "known_error": "On insulators without a U in our tests, it told rightly whether a magnet has a net moment or is an antiferromagnet in 124 of 135, missed measured ordered moments by 0.4 μB on average, and gave an order to 9 of 22 that really have none. Its competing phases and elements may have used any of our builds. Put on one zero, their energies agreed within 0.13 meV per atom in nine of ten, but about one magnetic run in fifty ended in another state."}, "notes": ["The moments are spins alone, and a site's is that within a sphere whose radius is about 0.4 of its atom's shortest bond. That holds only a third to three quarters of a 4d or 5d ion's spin.", "The values with spin–orbit coupling rest on a further run, with no atom moved and the spins started along c. All the others leave it out.", "The magnetic orders were compared without spin–orbit coupling, which is strong on Os, and can change which is lowest."], "caution": "Some of these results are doubtful; see the notes after them.", "values": {"magnetic_order": "antiferromagnetic", "kind_of_order_is_decided_in_this_method": true, "net_moment_μB_per_formula_unit": 0.0, "site_moments_μB": {"Os": [1.16, -1.16]}, "with_spin_orbit": {"sizes_of_spin_moments_μB": {"Os": 1.1}}, "without_it_on_the_same_k_points": {"sizes_of_spin_moments_μB": {"Os": 1.16}}, "list_of_orders": [{"order": "spins opposed in all of the Os–Os pairs at 3.07 Å and all at 5.61 Å", "energy_meV_per_magnetic_atom": -338}, {"order": "the ground state's order (spins opposed in all of the Os–Os pairs at 3.07 Å and none at 5.61 Å)", "energy_meV_per_magnetic_atom": -338}, {"order": "spins opposed in 2/3 of the Os–Os pairs at 3.07 Å and all at 5.61 Å", "energy_meV_per_magnetic_atom": -228}, {"order": "spins opposed in 1/3 of the Os–Os pairs at 3.07 Å and none at 5.61 Å", "energy_meV_per_magnetic_atom": -127}, {"order": "parallel spins", "energy_meV_per_magnetic_atom": 0}]}, "structure": {"cell": {"a": 5.313, "c": 5.614}, "sites": [["Ba", "1a", 0, 0, 0], ["Os", "2d", "1/3", "2/3", 0.5], ["O", "6k", 0.3828, 0, 0.3134]], "relaxed_in": "r²SCAN", "starting_structure": "a calculated one, made by putting other elements into a structure from the Materials Project or the Crystallography Open Database and relaxing it with the learned potential PET-OMat"}, "ground_state": {"method": "r²SCAN", "program": "dft", "energy_above_hull_meV_per_atom": 36}, "notes_on_the_results": {"notes": ["By their coarse meshes of k-points, the list's energies can be several meV off.", "The crystal lies 36 meV per atom above another structure of this formula, one built by analogy with a form of KOs₂O₆, in space group P-1.", "Spins are opposed in all of the Os–Os pairs at 3.07 Å. The spins form alternating (100) layers, 1.5 to 3.1 Å apart.", "No state is clearly lower than this one, of those found from 22 collinear starts. The list's distances and energies, per Os, are from rougher runs with fewer k-points, on one structure close to the final one. With the two compared states relaxed and with the full k-points, this state lies 280 meV per Os below parallel spins. The list leaves out further states, from 0.0 up. In the list, the state at 0 is a metal.", "Without a U, the gap in r²SCAN of a compound with moments on an open d shell can be several times too narrow."]}}